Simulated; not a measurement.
{"formula": "Rb3UNp2Se6", "space_group": "C2/m", "property": "band gap", "method": {"name": "HSE06, without phonons or spin–orbit coupling", "program": "dft", "known_error": "We have no test on such magnets, and in our tests on four magnetic dioxides of actinides HSE06 missed the measured gap by 0.3 eV on average."}, "notes": ["The least direct gap is taken within one spin.", "HSE06 with spin–orbit coupling isn't set up here for magnets.", "Spin–orbit coupling, which is left out, splits a partly filled f shell, and may change this gap markedly.", "Coordinates of k are in the reciprocal axes of the conventional cell.", "The remaining notes are on the crystal's structure and ground state.", "A partly filled 5f shell has several states in r²SCAN, and a calculation can end in one that is up to 0.1 eV per atom above the lowest, with another gap and another ranking of the magnetic orders.", "The ground state's moments on uranium and neptunium are the spins alone, without the orbital moments that spin–orbit coupling brings. The real moments on uranium and neptunium, and their order, may be quite different, or they may vanish.", "r²SCAN puts the filled 5f levels of uranium and neptunium too high and the empty ones too low, so the real gap may be much wider than r²SCAN's.", "r²SCAN+rVV10 can choose the wrong magnetic order, or give one to a crystal that really has none."], "structure": {"cell": {"a": 7.486, "b": 12.953, "c": 8.299, "beta": 107.41}, "sites": [["Rb", "2a", 0, 0, 0], ["Rb", "4g", 0, 0.333, 0], ["U", "2d", 0, 0.5, 0.5], ["Np", "4h", 0, 0.1669, 0.5], ["Se", "4i", 0.2354, 0, 0.7023], ["Se", "8j", 0.2339, 0.3333, 0.7022]], "relaxed_in": "r²SCAN+rVV10", "starting_structure": "a calculated one from the Alexandria database"}, "values": {"band_gap_eV": 0.9, "gap_type": "indirect", "valence_top_at": "Γ", "conduction_bottom_at": "zone-boundary point k = (0, 1, 0)", "least_direct_gap_eV": 1.06, "least_direct_gap_at": "zone-boundary point k = (0.5, 0.5, −0.5)", "band_gap_with_spin_orbit_eV": null}, "ground_state": {"method": "r²SCAN+rVV10", "program": "dft", "energy_above_hull_meV_per_atom": 0, "band_gap_eV": 0.23, "band_gap_with_spin_orbit_eV": 0.0, "magnetic_order": "ferromagnetic"}, "notes_on_the_results": {"notes": ["Both edges belong to the majority spin."]}, "run_times": {"this_property": ["HSE06 single point with band energies, 2 runs (12 atoms, 3×3×3 k-mesh, bands at 9 k-points, spin-polarised): 18 to 19 min each on 16 vCPUs (Intel Xeon).", "PBEsol+U single point, with its SCF unconverged (12 atoms, 8 k-points, spin-polarised): 5.2 min on 4 vCPUs (Intel Xeon).", "PBEsol+U single point, 2 runs (12 atoms, 8 k-points, spin-polarised): 12 s to 4.6 min each on 4 vCPUs (Intel Xeon).", "PBEsol+U search for the lowest filling of the orbitals (12 atoms, 8 k-points, spin-polarised, light settings): 2.3 min on 4 vCPUs (Intel Xeon).", "Together these used 11 vCPU-hours."]}}